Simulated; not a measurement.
{"formula": "Ta2WMn", "space_group": "Pmma", "property": "relaxed structure and formation energy", "method": {"name": "r²SCAN", "program": "dft", "known_error": "On alloys and other crystals with few anions or none in our tests, it missed measured formation enthalpies by 0.05 eV per atom and volumes by 1.5% on average. Its competing phases and elements may have used any of our builds. Put on one zero, their energies agreed within 0.13 meV per atom in nine of ten, but about one magnetic run in fifty ended in another state."}, "notes": ["A learned potential took the relaxation's first steps, and DFT finished it. No distortion of lower symmetry was looked for, except any that an order of spins or orbitals brings, so the crystal may be unstable against one.", "The values with spin–orbit coupling rest on a further run, with no atom moved. All the others leave it out.", "The hull is built from a list of measured and predicted phases of these elements, in the same method. Most of those were relaxed by a learned potential and then loosely by DFT, which in a few left the potential's cell as it was.", "In our tests the cohesive energies of 22 transition metals missed by 0.4 eV per atom on average, and a compound carries its elements' errors in proportion.", "The states at the Fermi level are averaged over about 0.1 eV.", "A label such as Ta1 counts that element's sites, in the structure's order.", "The formation energy is relative to bcc Ta, bcc W and antiferromagnetic δ-Mn (lower in r²SCAN than its usual form)."], "values": {"formation_energy_eV_per_atom": -0.06, "energy_above_hull_meV_per_atom": 60, "cohesive_energy_eV_per_atom": 6.84, "band_gap_eV": 0.0, "states_at_fermi_level_per_eV_per_atom": 0.51, "unenhanced_sommerfeld_coefficient_mJ_per_K2_per_mol_of_atoms": 1.2, "density_g_per_cm3": 16.03, "volume_Å3_per_atom": 15.56, "magnetic_order": "none", "formation_energy_with_spin_orbit_eV_per_atom": -0.064, "band_gap_with_spin_orbit_eV": 0.0, "states_at_fermi_level_with_spin_orbit_per_eV_per_atom": 0.5, "dimensions_of_bonding": 3, "is_polar": false, "nearest_neighbours_Å": {"Ta–Mn": 2.61, "Ta–W": 2.73}, "neighbours": {"Ta1": "6 Mn (2 at 2.61 and 4 at 2.73 Å), 2 W at 2.76 Å and 6 Ta (2 at 3.02, 2 at 3.14 and 2 at 3.15 Å)", "Ta2": "2 Mn at 2.69 Å, 6 W (4 at 2.73 and 2 at 2.81 Å) and 6 Ta (2 at 3.14, 2 at 3.15 and 2 at 3.26 Å)", "W": "8 Ta (4 at 2.73, 2 at 2.76 and 2 at 2.81 Å), 4 W (2 at 3.14 and 2 at 3.20 Å) and 2 Mn at 3.15 Å", "Mn": "8 Ta (2 at 2.61, 2 at 2.69 and 4 at 2.73 Å), 4 Mn (2 at 3.08 and 2 at 3.14 Å) and 2 W at 3.15 Å"}, "lowest_mixture_of_other_formulas": [{"formula": "TaMn", "space_group": "Pm-3m", "share_of_atoms": 0.5, "formation_energy_eV_per_atom": -0.131, "structure_is_by_analogy": true}, {"formula": "TaW", "space_group": "Imma", "share_of_atoms": 0.5, "formation_energy_eV_per_atom": -0.107, "structure_is_from": "OQMD"}], "energy_above_that_mixture_meV_per_atom": 60}, "structure": {"cell": {"a": 4.465, "b": 3.14, "c": 8.876}, "sites": [["Ta", "2e", 0.25, 0, 0.1148], ["Ta", "2e", 0.25, 0, 0.634], ["W", "2f", 0.25, 0.5, 0.3708], ["Mn", "2f", 0.25, 0.5, 0.8801]], "relaxed_in": "r²SCAN", "before_relaxation": {"source": "a calculated one from the Alexandria database", "space_group": "Pmma", "cell": {"a": 4.497, "b": 3.159, "c": 8.915}, "sites": [["Ta", "2e", 0.25, 0, 0.1149], ["Ta", "2e", 0.25, 0, 0.6337], ["W", "2f", 0.25, 0.5, 0.3708], ["Mn", "2f", 0.25, 0.5, 0.8798]]}}, "notes_on_the_results": {"notes": ["Another structure of this formula, one built by analogy in space group Fm-3m, lies 32 meV per atom above the crystal.", "No lower state came from starting with parallel or opposed spins."]}, "run_times": {"relaxation_and_ground_state": ["The learned potential PET-OMat, first guess at the structure, which DFT may not use (8 atoms): 15 s on 4 vCPUs (AMD EPYC).", "r²SCAN single point, 10 runs (8 atoms): from 9 s (252 k-points, light settings) to 34 s (216 k-points, spin-polarised, light settings) on 4 vCPUs (Intel Xeon), summing to 3.2 min.", "r²SCAN single point, 10 runs (16 atoms, spin-polarised, light settings): from 7 s (108 k-points) to 24 s (144 k-points) on 16 vCPUs, summing to 2.4 min.", "r²SCAN relaxation, 6 runs: from 4 s (8 atoms, 288 k-points, 5 steps) to 25 s (16 atoms, 140 k-points, spin-polarised, 9 steps) on 16 vCPUs, summing to 94 s.", "r²SCAN single point, 3 runs (8 atoms, spin-polarised, light settings): from 39 s (224 k-points) to 51 s (216 k-points) on 4 vCPUs (Intel Xeon), summing to 2.2 min.", "r²SCAN single point with band energies (8 atoms, 378 k-points, bands at 308 k-points): 9 s on 16 vCPUs (Intel Xeon).", "r²SCAN single point with density of states (8 atoms, 180 k-points, 1,440-point k-mesh for the density of states): 5 s on 16 vCPUs (AMD EPYC).", "r²SCAN+SOC single point with density of states (8 atoms, 180 k-points, 1,440-point k-mesh for the density of states): 37 s on 16 vCPUs (Intel Xeon).", "Together these used 99 vCPU-minutes."]}}